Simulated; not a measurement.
{"formula": "La5Bi2O12", "space_group": "C2/m", "property": "Bader charges", "method": {"name": "r²SCAN, with Bader's analysis of the density", "program": "our DFT code", "known_error": "In our tests on over 100 crystals, our DFT code's and VASP's mean charges of an element differed by 0.01 e in the median, and by about 0.3 e at most, in perchlorates, where our DFT code's match a calculation with all the electrons."}, "notes": ["Sites are numbered by element in the order of the structure's list, and are given only where an element's atoms differ by 0.05 e or more.", "A Bader charge is not an oxidation state: in a salt it's usually smaller, and in an alloy it also counts how the atoms share the space.", "Our own script averages the atoms' charges, and gives any maximum of the density on a bond between two like atoms of a non-metal or metalloid to those atoms.", "Electrons between the atoms, as in an electride, count as an atom's unless the density has a maximum there.", "The values leave out spin–orbit coupling."], "caution": "The crystal's structure or ground state is in some doubt; see the notes after the results.", "values": {"mean_charges_e": {"La": 2.16, "Bi": 2.37, "O": -1.3}, "charges_of_unlike_sites_e": {"La1": 2.2, "La2": 2.13, "La3": 2.18, "O1": -1.21, "O2": -1.24, "O3": -1.39, "O4": -1.27}, "mean_basin_volumes_Å3": {"La": 19.5, "Bi": 13.5, "O": 16.0}}, "structure": {"cell": {"a": 13.191, "b": 6.405, "c": 7.855, "beta": 107.38}, "sites": [["La", "2a", 0, 0, 0], ["La", "4i", 0.2997, 0, 0.1352], ["La", "4i", 0.3033, 0, 0.6706], ["Bi", "4h", 0, 0.2451, 0.5], ["O", "4i", 0.001, 0, 0.6882], ["O", "4i", 0.4987, 0, 0.6871], ["O", "8j", 0.1552, 0.2475, 0.0755], ["O", "8j", 0.1676, 0.2694, 0.585]], "relaxed_in": "r²SCAN", "starting_structure": "a calculated one from the Alexandria database"}, "ground_state": {"method": "r²SCAN", "program": "our DFT code", "energy_above_hull_meV_per_atom": 83, "magnetic_order": "none"}, "notes_on_the_results": {"notes": ["The remaining notes are on the crystal's structure and ground state.", "By the formula's charges, its Bi has a partly filled s shell, so in the real crystal those ions may split into two valences and open a gap. In our tests BaBiO₃, SrBiO₃ and BiO₂ were metals with one Bi site, but had gaps in lower forms with two."]}, "run_times": {"this_property": ["Our DFT code, r²SCAN single point with Bader charges (19 atoms, 300 k-points): 26 s on 16 vCPUs (AMD EPYC)."]}}